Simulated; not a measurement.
{"formula": "PbPuF6", "space_group": "R-3m", "property": "magnetic ground state among collinear orders", "method": {"name": "r²SCAN", "program": "dft", "known_error": "On compounds of Ce, Yb and the actinides in our tests, it told rightly whether a magnet has a net moment or is an antiferromagnet in 29 of 41, and gave moments to 30 of 43 that have no magnetic order."}, "notes": ["The moments are spins alone, and a site's is that within a sphere whose radius is about 0.4 of its atom's shortest bond.", "The values with spin–orbit coupling rest on a further run, with no atom moved and the spins started along c. All the others leave it out. A small change in an actinide's spin doesn't show that the coupling matters little.", "A partly filled 5f shell has several states in r²SCAN, and a calculation can end in one that is up to 0.1 eV per atom above the lowest, with another gap and another ranking of the magnetic orders. An order of the 5f electrons can distort a crystal far more here than it really does: in our tests it strained a cubic one by 3.5%.", "The moments on plutonium are the spins alone, without the orbital moment, which opposes the spin and is usually as large or larger. The real moments on plutonium, and their order, may be quite different, or they may vanish.", "r²SCAN puts the filled 5f levels of plutonium too high and the empty ones too low, so the real gap may be much wider than r²SCAN's, as it was by 1.5 to 2 eV in our tests of three dioxides."], "caution": "Some of these results are doubtful; see the notes after them.", "structure": {"cell": {"a": 6.391, "c": 16.564}, "sites": [["Pb", "3a", 0, 0, 0], ["Pu", "3b", 0, 0, 0.5], ["F", "18h", 0.1557, 0.8443, 0.5789]], "relaxed_in": "r²SCAN", "starting_structure": "a calculated one from the Open Quantum Materials Database"}, "values": {"magnetic_order": "ferromagnetic", "kind_of_order_is_decided_in_this_method": false, "net_moment_μB_per_formula_unit": 4.0, "magnetisation_T": 0.24, "site_moments_μB": {"Pu": 3.51}, "with_spin_orbit": {"sizes_of_spin_moments_μB": {"Pu": 3.35}, "net_spin_moment_μB_per_formula_unit": 3.84}, "without_it_on_the_same_k_points": {"sizes_of_spin_moments_μB": {"Pu": 3.51}, "net_spin_moment_μB_per_formula_unit": 4.0}, "list_of_orders_from_another_structure_or_filling": [{"order": "spins opposed in half of the Pu–Pu pairs at 6.50 Å", "energy_meV_per_magnetic_atom": -2.1}, {"order": "spins opposed in 2/3 of the Pu–Pu pairs at 6.50 Å", "energy_meV_per_magnetic_atom": -0.5}, {"order": "parallel spins", "energy_meV_per_magnetic_atom": 0}]}, "ground_state": {"method": "r²SCAN", "program": "dft", "energy_above_hull_meV_per_atom": 74}, "notes_on_the_results": {"notes": ["By their coarse meshes of k-points, the list's energies can be several meV off.", "The runs in the list of orders had another structure, spin state or filling of the orbitals than the ground state, so their energies don't measure the coupling of its spins.", "The crystal's relaxation began in space group Fm-3m with 8 atoms in the primitive cell, and didn't keep that symmetry.", "The magnetic order is undecided, since the lowest states are too close to rank with confidence. One of them has opposed spins and no net moment, and the values are for another.", "This is the lowest state found from three collinear starts. The list's distances and energies, per Pu, are from rougher runs with fewer k-points, on the structure to which parallel spins first relaxed. With the two compared states relaxed and with the full k-points, the best other state lies 0.1 meV per Pu higher. The gap depends on the order: in r²SCAN and on the same k-points, another state, with opposed spins and no net moment, has a gap that is 0.14 eV wider.", "Parallel spins gain 177 meV per Pu by a distortion that changes the crystal's symmetry, to which an opposed order led, and the comparison allows for that. Much of that gain may come from another filling of the f orbitals, and not from the atoms' moves."]}}